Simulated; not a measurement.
{"formula": "Rb3K4LiCl8", "space_group": "C2/m", "property": "spin–orbit splittings at the band edges", "method": {"name": "r²SCAN with spin–orbit coupling", "program": "dft", "known_error": "In our tests on 11 semiconductors with no atom heavier than tellurium, r²SCAN's split-off energies were typically 5% under the measured ones (in Carrier and Wei, arXiv:cond-mat/0403409), while its gaps are usually too narrow, and its spin splittings have had only one test against measurement (Sakano et al., arXiv:1205.3005)."}, "notes": ["The bands, and so the gap, were made self-consistent with spin–orbit coupling, with no atom moved.", "The crystal has an inversion, which with time reversal keeps every level twofold, so no band's spins are split.", "The remaining notes are on the crystal's structure and ground state.", "The gap of a halide in r²SCAN+rVV10 is typically 25 to 35% too narrow, by our tests."], "caution": "Some of these results are doubtful; see the notes after them.", "values": {"r²SCAN_gap_without_the_coupling_eV": 5.61, "r²SCAN_gap_with_the_coupling_eV": 5.57, "valence_top_at": "Γ", "conduction_bottom_at": "Γ", "valence_spin_splitting_meV": 0, "valence_spin_splitting_coefficient_α_eV_Å": 0, "conduction_spin_splitting_meV": 0, "conduction_spin_splitting_coefficient_α_eV_Å": 0}, "structure": {"cell": {"a": 15.365, "b": 8.869, "c": 8.802, "beta": 124.89}, "sites": [["Rb", "2a", 0, 0, 0], ["Rb", "4e", 0.25, 0.25, 0], ["K", "2c", 0, 0, 0.5], ["K", "2d", 0, 0.5, 0.5], ["K", "4f", 0.25, 0.25, 0.5], ["Li", "2b", 0, 0.5, 0], ["Cl", "4i", 0.2475, 0, 0.7382], ["Cl", "4i", 0.255, 0, 0.2649], ["Cl", "8j", 0.0043, 0.2782, 0.2344]], "relaxed_in": "r²SCAN+rVV10", "starting_structure": "a calculated one from the Alexandria database"}, "ground_state": {"method": "r²SCAN+rVV10", "program": "dft", "energy_above_hull_meV_per_atom": 57, "magnetic_order": "none"}, "notes_on_the_results": {"notes": ["Without the coupling, the valence edge at Γ has three levels within 28 meV. With it, the second pair of levels there lies 14 meV lower than the first, and the third 124 meV lower. The closest fit to one threefold level has a split-off energy of 115 meV. That doesn't count as a value, since without the coupling another level lies only 127 meV beyond them, and may be among those pairs.", "Without the coupling, the conduction edge isn't a threefold level that lies clear of the other bands, so it gets no split-off energy."]}, "run_times": {"this_property": ["r²SCAN single point (16 atoms, 24 k-points): 15 s on 4 vCPUs (Intel Xeon).", "r²SCAN single point (16 atoms, 72 k-points): 9 s on 16 vCPUs (Intel Xeon).", "r²SCAN single point with band energies (16 atoms, 24 k-points, bands at 65 k-points): 11 s on 16 vCPUs (Intel Xeon).", "r²SCAN single point with band energies (16 atoms, 24 k-points, bands at 5 k-points): 8 s on 4 vCPUs (Intel Xeon).", "r²SCAN+SOC single point with band energies (16 atoms, 24 k-points, with a search for the band edges over many further k-points): 27 s on 16 vCPUs (Intel Xeon).", "Together these used 14 vCPU-minutes."]}}